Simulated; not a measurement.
{"formula": "TbNiGe", "space_group": "Pnma", "property": "optical response and colour of a metal", "method": {"name": "r²SCAN", "program": "our DFT code", "known_error": "In our tests on 21 metals, its reflectance near 633 nm missed the measured one by 4 percentage points in the median, but by 19 to 28 in copper, TiN and AuAl₂, and in an earlier test by 38 in VN."}, "notes": ["The spectrum is that of independent particles, without local fields or spin–orbit coupling. The free electrons' damping isn't calculated, but taken as 0.1 eV. The transitions between bands are smeared by 0.1 eV, and their lifetimes, which would smooth peaks and dips, are left out.", "A reflectance is a flat surface's at normal incidence, and the colour is that of its mirror reflection in daylight. They and ε are means over polarisations. The film is free-standing and has that mean ε, and the sunlight is AM1.5G. The sphere is far smaller than the wavelength, and a value for a range is a mean over photon energy.", "The 4f electrons of Tb are held in the core, so every transition from or to them is missing.", "The lowest plasmon is taken as the first energy at which ε₁ rises through zero with an ε₂ under 2, or under 5 if that zero is sharp. The strongest peak of energy loss can lie far higher. Over 8 eV ε₁ often grazes zero, so the plasmon can be many eV wide, and another zero could have counted. Its energy hasn't been tested against measurement.", "The remaining notes are on the crystal's structure and ground state.", "Tb is calculated as trivalent, with its 4f electrons held in the core, so their moment and levels are left out. Its PAW file is pslibrary's, regenerated with an added f projector that was set by agreement with VASP."], "caution": "The crystal's structure or ground state is in some doubt; see the notes after the results.", "structure": {"cell": {"a": 6.956, "b": 4.219, "c": 7.232}, "sites": [["Tb", "4c", 0.0089, 0.25, 0.207], ["Ni", "4c", 0.3088, 0.25, 0.9188], ["Ge", "4c", 0.197, 0.25, 0.589]], "relaxed_in": "r²SCAN", "starting_structure": "a calculated one from the Materials Project"}, "values": {"unscreened_plasma_energy_of_free_electrons_eV": 3.48, "least_unscreened_plasma_energy_over_polarisations_eV": 3.08, "polarisation_of_plasmon_and_onset": "along b", "lowest_plasmon_eV": 15.92, "interband_onset_eV": null, "reflectance_percent": {"450 nm": 41, "550 nm": 43, "633 nm": 45, "650 nm": 46}, "permittivity_at_633_nm": {"ε1": 2.9, "ε2": 15}, "interband_ε2": {"0.5 eV": 34, "0.75 eV": 18, "1 eV": 14, "1.25 eV": 19, "1.5 eV": 18, "2 eV": 14, "3 eV": 12, "5 eV": 9.2}, "colour_CIELAB": {"L*": 71, "a*": 2, "b*": 2, "C*": 3}, "sunlight_absorbed_by_an_opaque_piece_percent": 51, "daylight_through_a_10_nm_film_percent": 33, "width_of_hyperbolic_range_eV": 0.0, "absorption_of_a_small_sphere_in_water_um2_per_um3": {"400 to 700 nm": 15, "700 to 1350 nm": 7.0}, "mean_interband_ε2_from_800_to_2500_nm": 19}, "ground_state": {"method": "r²SCAN", "program": "our DFT code", "energy_above_hull_meV_per_atom": 0, "magnetic_order_without_4f_moments": "none"}, "notes_on_the_results": {"notes": ["The free electrons' plasma energy is 3.48 eV (3.1 along a, 4.1 along b and 3.1 along c). The plasmon is given for light polarised along b, where the crystal conducts best. That polarisation's ε₁ first rises through zero at 1.22 eV, but with an ε₂ of 13 that is too damped to count as a plasmon. The lowest zero that is sharp, or has little loss, is the plasmon at 15.92 eV.", "Up to 8 eV, the mean ε₂ of the transitions between bands has a local peak of 20 at 1.3 eV. For light polarised along b, the ε₂ of the transitions between bands is already over 1 at 0.3 eV, the lowest energy that is looked at, so no onset is given. A clear window, in which it stays under 1 just above the plasmon, is looked for only where the plasmon lies under 5 eV.", "At 633 nm, by axis, ε is −1.2 + 15i along a, 4.2 + 11i along b and 5.7 + 18i along c. Depending on the polarisation, it reflects 51% along a, 38% along b and 47% along c, a contrast of 13 points.", "The absorption of a small sphere of it in water has no strong, clear peak between 0.5 and 5 eV, but rises to 50 μm² per μm³ by 5 eV. The sphere's plasmon needs ε₁ near −3.5 and a small ε₂.", "From 4.50 eV to 5.70 eV, ε₁ is negative for one polarisation and positive for another, and that is the widest of several such stretches. But to count as hyperbolic it has to be larger in size than ε₂ in both, and no such range is 0.05 eV wide. Within that stretch it comes nearest at 4.96 eV, where ε is −1.1 + 8.7i along a, 1.4 + 9.9i along b and 0.22 + 9.3i along c.", "The remaining notes are on the crystal's structure and ground state.", "Learned potentials relaxed some other structures of this formula and put them higher, and DFT didn't calculate them, so one may still be lower."]}, "run_times": {"this_property": ["Our DFT code, r²SCAN single point with independent-particle optics (12 atoms, 300 k-points, 103 empty bands): 47 min on 4 vCPUs (AMD EPYC)."]}}